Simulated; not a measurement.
{"material": "amorphous Si₄₉Al₃₄Mg₁₇ oxide", "nominal_atomic_percent": {"Al": 12.78, "Mg": 6.39, "O": 62.41, "Si": 18.42}, "how_its_cells_were_made": "The learned potential PET-MAD-S 1.6 cooled 6 melts of about 97 atoms (starting temperature 3600 to 4300 K) at 80 to 94 K/ps, with its pressure corrected to DFT's, to 45% of their starting temperature, and then to 300 K in a few ps. VASP, in r²SCAN+rVV10 without spin, then relaxed each glass's atoms and volume at 0 K. Springs kept the hot anions from pairing. So fast a quench leaves more disorder than a real glass has, and the composition may really crystallise or unmix.", "cells": 6, "density": {"method": "The volume that VASP's r²SCAN+rVV10 gave after the learned potential's quench.", "known_error": "It was 4% from the measured density (root mean square) in 45 oxide glasses and dense films.", "g_per_cm3": 2.67}, "thermal_conductivity": {"method": "Calculated by the harmonic theory of Allen and Feldman, in r²SCAN+rVV10 without spin, by our plane-wave PAW DFT code. That relaxed each cell's atoms again at its volume, to 0.003 eV/Å, and found its force constants by perturbation theory, at 500 eV and Γ. They were interpolated to 4×4×4 wavevectors, with the long-ranged forces of the Born charges. A mode's diffusivity sums its couplings to the others by the heat flux, and we gave that sum's delta function a Gaussian's standard deviation of 1.4 to 1.5 meV, which is four spacings of the lower half of the modes. The modes have Bose–Einstein statistics, and the structure is frozen at every temperature. Anharmonicity, the long free paths of sound waves, any electrons' heat and a film's interfaces are left out.", "known_error": "It usually reads low, and it failed its check on films. For about 55 bulk oxide glasses at room temperature, it gave a median 0.8 of the measured value, and 0.65 to 1.1 for eight in ten. About a quarter of those were measured as diffusivities, which we multiplied by our own heat capacities. For 19 oxide and nitride films the median was 0.8 too, but that range was 0.5 to 1.6, and it predicted the changes between one laboratory's films no better than assuming none. In–Zn and In–Ga–Zn oxides read 0.45 to 0.75, and no oxide of Hf or Zr could be checked. Other temperatures are nearly unchecked, and the cold values can be much lower still, as Si₃N₄'s was at 100 K.", "numerical_tests": "In tests on three to fourteen oxide cells each, other k-points, a higher cutoff or HSE06 moved the value at 300 K by under 2%. Twice the atoms moved Al₂O₃'s by 2%, and SiO₂'s by −1 ± 8%. VASP's force constants, with our own sum, agreed within 3% in two cells.", "at_300_k_w_per_m_k": 1.07, "its_standard_error_over_the_cells": 0.02, "by_cell_at_300_k_w_per_m_k": {"1": 1.05, "2": 1.14, "3": 0.999, "4": 1.08, "5": 1.07, "6": 1.1}, "thermal_diffusivity_at_300_k_mm2_per_s": 0.519, "by_temperature_w_per_m_k": {"100 K": 0.49, "150 K": 0.715, "200 K": 0.874, "250 K": 0.989, "300 K": 1.07, "400 K": 1.18, "500 K": 1.25, "600 K": 1.29}}, "minimum_thermal_conductivity": {"method": "Cahill and Pohl's formula, for comparison, with the speeds of sound from Voigt's averages of VASP's r²SCAN+rVV10 elastic constants. For those a learned potential proposed how the ions follow a strain.", "known_error": "For about 75 oxides and nitrides, the value at 300 K was a median 1.0 times the measured one, and 0.7 to 1.6 for eight in ten. Such cells' Young's moduli average about a fifth under the measured ones, so the speeds are probably a tenth low.", "longitudinal_and_transverse_speeds_km_per_s": [6.7, 3.8], "at_300_k_w_per_m_k": 1.2, "at_high_temperature_w_per_m_k": 1.5}, "thermodynamics": {"method": "Our harmonic sums over the same r²SCAN+rVV10 modes of our DFT code, at constant volume.", "known_error": "They weren't checked against measurements. They leave out anharmonicity, expansion, the glass transition and the configurational entropy.", "heat_capacity_j_per_g_k": {"100 K": 0.261, "150 K": 0.426, "200 K": 0.565, "250 K": 0.68, "300 K": 0.774, "400 K": 0.911, "500 K": 1.0, "600 K": 1.06}, "vibrational_entropy_at_300_k_j_per_k_and_mole_of_atoms": 14.2, "zero_point_energy_mev_per_atom": 96.2}, "vibrations": {"method": "Our sums over the same harmonic r²SCAN+rVV10 modes and Allen–Feldman diffusivities of our DFT code, with the cells pooled. A participation ratio is 1 where all atoms share a mode's energy equally.", "known_error": "They weren't checked against measurements. In four cells of various glasses, VASP's wavenumbers agreed within about 5 cm⁻¹ (root mean square). So small a cell describes the lowest band poorly, and overstates a localised mode's participation ratio.", "columns": ["per cent of the modes", "their mean diffusivity in mm²/s", "per cent of the conductivity at 300 K", "their mean participation ratio at Γ", "per cent of the infrared intensity at Γ, by the Born charges of every cell"], "by_wavenumber_per_cm": {"0 to 100": [4.3, 0.993, 13.1, 0.43, 0.2], "100 to 200": [12.5, 0.718, 26.4, 0.48, 1.3], "200 to 300": [13.7, 0.605, 22.7, 0.46, 3.1], "300 to 400": [13.7, 0.487, 16.4, 0.48, 6.2], "400 to 500": [11.6, 0.384, 9.5, 0.46, 10.5], "500 to 600": [8.5, 0.314, 4.8, 0.38, 7.9], "600 to 700": [7.4, 0.286, 3.1, 0.32, 7.6], "700 to 800": [7.2, 0.228, 1.9, 0.28, 9.1], "800 to 900": [4.3, 0.12, 0.5, 0.13, 10.5], "900 to 1000": [5.8, 0.158, 0.6, 0.13, 16.5], "1000 to 1100": [5.7, 0.169, 0.5, 0.14, 14.2], "1100 to 1200": [4.7, 0.234, 0.4, 0.12, 11.5], "1200 to 1300": [0.6, 0.247, 0.0, 0.06, 1.4]}}, "dielectric_response": {"method": "Perturbation theory in r²SCAN+rVV10 by our DFT code, on a shifted 2×2×2 mesh, with the ions' part from the harmonic modes at Γ. One soft mode can dominate that part in a cell, so these are medians over every cell.", "known_error": "These weren't themselves checked against measurements. In 356 oxide cells both constants were a median 2% above those of a method in VASP, whose static constant erred by about 25% against measured oxides. That one was 1.6 to 1.8 times too high for five of nine films with much La or Zr, and only 0.4 to 0.6 of the four highest measured constants, those of Nb₂O₅, SrTa₂O₆, LaLuO₃ and a bismuth borate.", "electronic_dielectric_constant": 2.47, "static_dielectric_constant": 5.98, "mean_born_charges_e": {"Al": 2.72, "Mg": 2.03, "O": -1.69, "Si": 3.14}}, "run_times": ["r²SCAN+rVV10 relaxation, perturbation theory with a field and Allen–Feldman sums in our DFT code, 6 runs (96 to 103 atoms): 294 to 431 s each on 16 vCPUs (AMD EPYC)."]}